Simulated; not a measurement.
{"material": "HfO2 with Sc on 6.25% of the cation sites and compensating vacancies on 1.56% of the O sites, stress-free", "series": ["Fluorite oxides with 2 Sc on cation sites and 1 anion vacancy, in a cell of 32 formula units, stress-free: the host changes", "HfO2 with 2 X on cation sites and 1 anion vacancy, in a cell of 32 formula units, stress-free: the element X changes", "HfO2 with 2n Sc on cation sites and n anion vacancies, in a cell of 32 formula units, stress-free: the number n changes"], "method": "Plane-wave PAW DFT in our DFT code, with static nuclei, in a neutral periodic cell of 32 formula units, Hf30Sc2O63. Structures were searched with the learned potential PET-MAD, which also proposed the steps, and relaxed on r²SCAN+rVV10's forces at the k-point (¼, ¼, ¼). Values in r²SCAN, PBEsol and LDA are each relaxed again in that functional, on its own lattice, and HSE06's are single points on the r²SCAN+rVV10 structures. Energies, gaps and charges are taken on four k-points that include Γ, after a search for lower electronic states, which also tries spin in the main method, and in the others if the gap is narrow. A gap is between the last filled and the first empty level there, a defect's included. The smooth cutoff is centred at 570 eV, or 510 eV in HSE06. The cell's edges are free and its angles held, but for the monoclinic phase's own. The polar phase's long axis is a, its polar and spacer layers alternate along b, and its polar axis is c. Space groups are those of the pure oxides. Each phase was tested for a plateau by relaxing its atoms further, towards 0.001 eV/Å, and then its cell if they moved, and any fall of over 0.5 meV per formula unit was kept. The cations are in one fixed quasi-random arrangement. Coordinations are Hoppe's effective ones, with their weighted bond lengths. PET-MAD tried each compensating vacancy or guest anion on each site in turn, separately in each stress-free phase. The search for the tetragonal phase leans against forms in which Hf and Zr lose their eighth bond, and of two searches for a sevenfold phase, one that keeps it whole is preferred to one that half collapses. Two cells' levels are lined up by the mean electrostatic potential at their O atoms. There is no vibrational, surface or interface energy.", "known_errors": ["The checks against measurements give mean differences, for r²SCAN+rVV10 unless another method is named. Our marks were set beforehand. A value's is in brackets, and changes between compositions or stresses have to be within 50% of their size, with 80% going the right way.", "The polar phase's lattice constants, against measured ones of HfO2 with Ce, Y or Zr and of ZrO2: 0.6% off on 16 values (mark 1%). This met our marks.", "The HSE06 gap, against a film of Hf0.5Zr0.5O2: 6% too high on 1 value (mark 10%). This met our marks.", "The tetragonal phase's energy over the monoclinic's at 0 K, against the heats of that change in hot HfO2 and ZrO2: 28% too high on 2 values (mark 30%); the change is 98% off. This missed our marks.", "Whether the dopants with which one lab found a high remanent polarisation (Y, La, Sr, Ba, Nd, Sm and Er) favour polar over monoclinic HfO2, at 6.25%, more than those with a low one (Al, Ga, In, Mg, Co and Ni): 42 of 42 pairs go the right way. This met our marks. The order within either group wasn't tested.", "Which way HfO2's phases move with more Y, Sr, Ba, Mg or Ce, against experiment: 5 of 6 go the right way. This met our marks. The wrong one is Mg's.", "Other dopants weren't checked, nor the effects of vacancies or strain.", "VASP's r²SCAN+rVV10 differs by 6% on 23 energies (of 36 meV per formula unit on average).", "In undoped crystals, on 33 energies (of 47 meV per formula unit on average), the differences from the RPA are 6% for r²SCAN+rVV10, 33% for r²SCAN, 13% for PBEsol, 35% for LDA and 50% for HSE06.", "A doped cell's stress-free phases are searched twice, the second time harder. So a lower form may remain.", "Another quasi-random arrangement of the dopants changed 84 energies between phases by 24% on average, and 28 meV per formula unit at most."], "doubts": ["Some of these results are doubtful; see the notes after them."], "energy_over_the_polar_phase_meV_per_formula_unit": {"monoclinic (P2₁/c)": {"r²SCAN+rVV10": -45.5, "r²SCAN": -62.1, "PBEsol": -60.6, "LDA": -49.7, "HSE06": -70.4, "methods_agree_on_the_sign": "yes"}, "antipolar orthorhombic (Pbca)": {"r²SCAN+rVV10": -15.7, "r²SCAN": -12.4, "PBEsol": -13.0, "LDA": -14.8, "HSE06": -9.8, "methods_agree_on_the_sign": "yes"}, "tetragonal (P4₂/nmc)": {"r²SCAN+rVV10": 56.8, "r²SCAN": 52.2, "PBEsol": 53.5, "LDA": 43.5, "HSE06": 55.4, "methods_agree_on_the_sign": "yes"}, "non-polar orthorhombic (Pbcn)": {"r²SCAN+rVV10": 83.4, "r²SCAN": 40.4, "PBEsol": 78.3, "HSE06": 17.6, "methods_agree_on_the_sign": "yes among these, but there is no value in LDA"}}, "lowest_of_these": {"r²SCAN+rVV10": "monoclinic", "r²SCAN": "monoclinic", "PBEsol": "monoclinic", "LDA": "monoclinic", "HSE06": "monoclinic"}, "r²SCAN+rVV10_over_the_polar_phase_in_two_other_quasi_random_arrangements_searched_once_meV_per_formula_unit": [{"monoclinic": -44.5, "antipolar": -18.2, "tetragonal": 49.2, "Pbcn": 67.7}, {"monoclinic": -45.5, "antipolar": -16.2, "tetragonal": 55.6, "Pbcn": 79.0}], "changes": {"from": "HfO2, stress-free", "the monoclinic (P2₁/c) phase's energy over the polar phase's, in meV per formula unit": {"r²SCAN+rVV10": -1.3, "r²SCAN": -0.4, "PBEsol": 0.2, "LDA": -0.1, "HSE06": -1.1, "methods_agree_on_the_sign": "too close to tell"}, "the antipolar orthorhombic (Pbca) phase's energy over the polar phase's, in meV per formula unit": {"r²SCAN+rVV10": 4.1, "r²SCAN": 3.6, "PBEsol": 3.7, "LDA": 3.8, "HSE06": 3.6, "methods_agree_on_the_sign": "yes"}, "the tetragonal (P4₂/nmc) phase's energy over the polar phase's, in meV per formula unit": {"r²SCAN+rVV10": -24.5, "r²SCAN": -30.5, "PBEsol": -21.8, "LDA": -24.8, "HSE06": -21.8, "methods_agree_on_the_sign": "yes"}, "the non-polar orthorhombic (Pbcn) phase's energy over the polar phase's, in meV per formula unit": {"r²SCAN+rVV10": 17.5, "r²SCAN": 20.0, "PBEsol": 15.7, "HSE06": 21.7, "methods_agree_on_the_sign": "yes among these, but there is no value in LDA"}, "the polar phase's gap, in eV": {"r²SCAN+rVV10": -1.08, "r²SCAN": -0.99, "PBEsol": -0.86, "LDA": -0.91, "HSE06": -1.08, "methods_agree_on_the_sign": "yes"}, "the polar phase's last filled and first empty levels, in eV": {"HSE06": [0.04, -1.04]}}, "phases": {"polar orthorhombic (Pca2₁)": {"search": "PET-MAD relaxed 91 starts, of which 91 kept this phase, and r²SCAN+rVV10 refined 18.", "r²SCAN+rVV10": {"a_b_c_A": [5.224, 5.019, 5.055], "volume_per_cation_site_A3": 33.14, "by_element": {"Sc": {"coordination": 6.2, "bond_A": 2.135, "bader_charge_e": 2.12}, "Hf": {"coordination": 6.7, "bond_A": 2.128, "bader_charge_e": 2.73}, "O": {"coordination": 3.4, "bond_A": 2.127, "bader_charge_e": -1.37}}, "mean_anion_shifts_from_fluorite_A": {"tetragonal_along_a": 0.339, "polar_along_c": 0.272, "antipolar_along_c": 0.273}, "rms_shift_from_the_pure_phase_A": 0.08}, "r²SCAN": {"a_b_c_A": [5.24, 5.03, 5.071]}, "PBEsol": {"a_b_c_A": [5.221, 5.017, 5.053]}, "LDA": {"a_b_c_A": [5.174, 4.977, 5.009]}, "gap_eV": {"r²SCAN+rVV10": 3.9, "r²SCAN": 3.99, "PBEsol": 3.52, "LDA": 3.46, "HSE06": 5.06}, "lowest_sites_found": [{"what": "anion vacancy", "bonded_sites": ["Hf", "Hf", "Sc"], "nearest_dopant_A": 2.0}]}, "monoclinic (P2₁/c)": {"search": "PET-MAD relaxed 91 starts, of which 91 kept this phase, and r²SCAN+rVV10 refined 13.", "r²SCAN+rVV10": {"a_b_c_A": [5.264, 5.099, 5.174], "angles_deg": [90.0, 90.0, 99.3], "volume_per_cation_site_A3": 34.26, "by_element": {"Sc": {"coordination": 6.1, "bond_A": 2.125, "bader_charge_e": 2.11}, "Hf": {"coordination": 6.7, "bond_A": 2.123, "bader_charge_e": 2.72}, "O": {"coordination": 3.4, "bond_A": 2.124, "bader_charge_e": -1.36}}}, "r²SCAN": {"a_b_c_A": [5.292, 5.121, 5.175], "angles_deg": [90.0, 90.0, 99.5]}, "PBEsol": {"a_b_c_A": [5.271, 5.104, 5.168], "angles_deg": [90.0, 90.0, 99.6]}, "LDA": {"a_b_c_A": [5.216, 5.055, 5.133], "angles_deg": [90.0, 90.0, 99.6]}, "gap_eV": {"r²SCAN+rVV10": 4.03, "r²SCAN": 4.1, "PBEsol": 3.64, "LDA": 3.58, "HSE06": 5.21}, "last_filled_and_first_empty_levels'_shifts_from_the_polar_phase_eV": {"HSE06": [0.03, 0.18]}, "lowest_sites_found": [{"what": "anion vacancy", "bonded_sites": ["Hf", "Hf", "Sc"], "nearest_dopant_A": 2.1}]}, "antipolar orthorhombic (Pbca)": {"search": "PET-MAD relaxed 91 starts, of which 91 kept this phase, and r²SCAN+rVV10 refined 12.", "r²SCAN+rVV10": {"a_b_c_A": [5.213, 4.993, 5.06], "volume_per_cation_site_A3": 32.93, "by_element": {"Sc": {"coordination": 6.3, "bond_A": 2.139, "bader_charge_e": 2.11}, "Hf": {"coordination": 6.8, "bond_A": 2.13, "bader_charge_e": 2.73}, "O": {"coordination": 3.5, "bond_A": 2.129, "bader_charge_e": -1.37}}}, "r²SCAN": {"a_b_c_A": [5.224, 5.007, 5.074]}, "PBEsol": {"a_b_c_A": [5.212, 4.992, 5.057]}, "LDA": {"a_b_c_A": [5.17, 4.949, 5.013]}, "gap_eV": {"r²SCAN+rVV10": 3.96, "r²SCAN": 4.06, "PBEsol": 3.59, "LDA": 3.54, "HSE06": 5.13}, "last_filled_and_first_empty_levels'_shifts_from_the_polar_phase_eV": {"HSE06": [-0.11, -0.04]}, "lowest_sites_found": [{"what": "anion vacancy", "bonded_sites": ["Hf", "Hf", "Sc"], "nearest_dopant_A": 2.0}]}, "tetragonal (P4₂/nmc)": {"search": "PET-MAD relaxed 91 starts, of which 91 kept this phase, and r²SCAN+rVV10 refined 18.", "r²SCAN+rVV10": {"a_b_c_A": [5.151, 5.047, 5.047], "volume_per_cation_site_A3": 32.8, "by_element": {"Sc": {"coordination": 6.3, "bond_A": 2.162, "bader_charge_e": 2.13}, "Hf": {"coordination": 6.7, "bond_A": 2.14, "bader_charge_e": 2.74}, "O": {"coordination": 3.4, "bond_A": 2.141, "bader_charge_e": -1.37}}, "rms_shift_from_the_pure_phase_A": 0.1, "share_of_Hf_and_Zr_with_eight_bonds_of_those_that_vacancies_allow": 1}, "r²SCAN": {"a_b_c_A": [5.182, 5.093, 5.064]}, "PBEsol": {"a_b_c_A": [5.144, 5.045, 5.045]}, "LDA": {"a_b_c_A": [5.08, 5.002, 5.002]}, "gap_eV": {"r²SCAN+rVV10": 4.65, "r²SCAN": 4.65, "PBEsol": 4.18, "LDA": 4.19, "HSE06": 5.82}, "last_filled_and_first_empty_levels'_shifts_from_the_polar_phase_eV": {"HSE06": [-0.11, 0.64]}, "lowest_sites_found": [{"what": "anion vacancy", "bonded_sites": ["Hf", "Hf", "Hf", "Sc"], "nearest_dopant_A": 2.1}]}, "non-polar orthorhombic (Pbcn)": {"search": "PET-MAD relaxed 91 starts, of which 91 kept this phase, and r²SCAN+rVV10 refined 8.", "r²SCAN+rVV10": {"a_b_c_A": [5.68, 4.917, 5.202], "volume_per_cation_site_A3": 36.32, "by_element": {"Sc": {"coordination": 5.4, "bond_A": 2.079, "bader_charge_e": 2.12}, "Hf": {"coordination": 5.8, "bond_A": 2.078, "bader_charge_e": 2.73}, "O": {"coordination": 2.9, "bond_A": 2.078, "bader_charge_e": -1.37}}}, "r²SCAN": {"a_b_c_A": [5.724, 4.911, 5.227]}, "PBEsol": {"a_b_c_A": [5.688, 4.916, 5.201]}, "gap_eV": {"r²SCAN+rVV10": 4.16, "r²SCAN": 4.2, "PBEsol": 3.88, "HSE06": 5.35}, "last_filled_and_first_empty_levels'_shifts_from_the_polar_phase_eV": {"HSE06": [-0.39, -0.11]}, "lowest_sites_found": [{"what": "anion vacancy", "bonded_sites": ["Hf", "Hf", "Sc"], "nearest_dopant_A": 2.0}]}}, "r²SCAN+rVV10_structure_of_the_polar_phase": {"cell_A": [[10.448, 0.0, 0.0], [0.0, 10.037, 0.0], [0.0, 0.0, 10.111]], "fractional_positions": {"Sc": "0.0155 0.0050 0.0023; 0.2238 0.5287 0.2605", "Hf": "0.0168 0.0095 0.4972; 0.9858 0.2426 0.2460; 0.9825 0.2399 0.7500; 0.0191 0.5086 0.0022; 0.0165 0.5083 0.5015; 0.9827 0.7440 0.2485; 0.9829 0.7418 0.7524; 0.2325 0.0118 0.2499; 0.2305 0.0050 0.7473; 0.2579 0.2315 0.9823; 0.2653 0.2424 0.4998; 0.2334 0.5084 0.7488; 0.2645 0.7420 0.9991; 0.2660 0.7432 0.5017; 0.5161 0.0083 0.0034; 0.5170 0.0052 0.5030; 0.5012 0.2349 0.2596; 0.4851 0.2407 0.7505; 0.5131 0.5089 0.9980; 0.5139 0.5108 0.4974; 0.4816 0.7405 0.2486; 0.4841 0.7406 0.7506; 0.7397 0.0064 0.2499; 0.7343 0.0087 0.7521; 0.7687 0.2404 0.9993; 0.7696 0.2418 0.5010; 0.7324 0.5104 0.2489; 0.7330 0.5085 0.7497; 0.7675 0.7401 0.9976; 0.7669 0.7410 0.5007", "O": "0.1384 0.1494 0.1234; 0.1190 0.1487 0.3731; 0.1320 0.1445 0.6224; 0.1181 0.1440 0.8692; 0.0828 0.4060 0.1770; 0.1826 0.4124 0.4345; 0.0655 0.4102 0.6818; 0.1853 0.4093 0.9298; 0.1271 0.6542 0.1250; 0.1145 0.6503 0.3777; 0.1336 0.6448 0.6260; 0.1170 0.6418 0.8751; 0.0661 0.9152 0.1895; 0.1868 0.9146 0.4318; 0.0656 0.9084 0.6764; 0.1833 0.9078 0.9260; 0.3825 0.1379 0.1263; 0.3714 0.1057 0.3742; 0.3839 0.1063 0.6244; 0.3671 0.0988 0.8735; 0.4260 0.3457 0.4159; 0.3164 0.3381 0.6803; 0.4277 0.3398 0.9313; 0.3786 0.6022 0.1255; 0.3668 0.6113 0.3767; 0.3829 0.6041 0.6253; 0.3665 0.6060 0.8740; 0.3195 0.8474 0.1752; 0.4345 0.8402 0.4306; 0.3178 0.8387 0.6804; 0.4357 0.8386 0.9323; 0.6387 0.1434 0.1281; 0.6229 0.1413 0.3797; 0.6344 0.1452 0.6275; 0.6142 0.1444 0.8786; 0.5559 0.4081 0.1779; 0.6782 0.4054 0.4249; 0.5651 0.4087 0.6764; 0.6807 0.4086 0.9288; 0.6302 0.6444 0.1243; 0.6161 0.6446 0.3741; 0.6321 0.6437 0.6237; 0.6175 0.6446 0.8740; 0.5638 0.9154 0.1849; 0.6854 0.9097 0.4317; 0.5658 0.9101 0.6819; 0.6814 0.9116 0.9338; 0.8845 0.1072 0.1252; 0.8698 0.1059 0.3745; 0.8834 0.1041 0.6239; 0.8639 0.1088 0.8723; 0.8180 0.3431 0.1797; 0.9331 0.3410 0.4284; 0.8167 0.3407 0.6787; 0.9351 0.3399 0.9313; 0.8816 0.6029 0.1249; 0.8651 0.6042 0.3744; 0.8828 0.6056 0.6256; 0.8667 0.6019 0.8748; 0.8145 0.8371 0.1794; 0.9330 0.8400 0.4308; 0.8146 0.8386 0.6823; 0.9313 0.8373 0.9298"}}, "notes_on_the_results": {"doubts": ["Of the Hf and Zr that could have eight bonds in the tetragonal cell, fewer keep them in r²SCAN (50%) than in r²SCAN+rVV10 (100%). So that cell has distorted there, and part of the difference between the functionals is one of structure.", "In LDA, the Pbcn phase relaxed to a structure nearer to the polar phase. It ended 0.08 Å rms from the pure polar phase, with 0 atoms over 0.7 Å from its sites, and 4% of the way to the antipolar phase."]}, "run_times": ["one phase's search with PET-MAD, and its r²SCAN+rVV10 relaxations in our DFT code, 15 runs (95 atoms): 493 to 1,306 s each on 4 vCPUs (AMD EPYC).", "one phase's search with PET-MAD, and its r²SCAN+rVV10 relaxations in our DFT code, 5 runs (95 atoms): 920 to 1,996 s each on 8 vCPUs (AMD EPYC).", "tighter r²SCAN+rVV10 relaxations of the phases in our DFT code, 15 runs (95 atoms): 54 to 181 s each on 8 vCPUs (AMD EPYC, Intel Xeon).", "r²SCAN+rVV10 single points in our DFT code, with a search for lower electronic states and Bader charges (95 atoms): 1,094 s on 16 vCPUs (AMD EPYC).", "the phases, bands and saddle relaxed again in r²SCAN, in our DFT code, with steps from PET-MAD (95 atoms): 1,981 s on 8 vCPUs (AMD EPYC).", "tighter r²SCAN relaxations of the phases in our DFT code (95 atoms): 271 s on 8 vCPUs (AMD EPYC).", "r²SCAN single points in our DFT code, with a search for lower electronic states (95 atoms): 481 s on 16 vCPUs (AMD EPYC).", "the phases, bands and saddle relaxed again in PBEsol, in our DFT code, with steps from PET-MAD (95 atoms): 1,526 s on 8 vCPUs (AMD EPYC).", "tighter PBEsol relaxations of the phases in our DFT code (95 atoms): 413 s on 8 vCPUs (Intel Xeon).", "PBEsol single points in our DFT code, with a search for lower electronic states (95 atoms): 126 s on 16 vCPUs (AMD EPYC).", "the phases, bands and saddle relaxed again in LDA, in our DFT code, with steps from PET-MAD (95 atoms): 2,584 s on 8 vCPUs (AMD EPYC).", "tighter LDA relaxations of the phases in our DFT code (95 atoms): 233 s on 8 vCPUs (AMD EPYC).", "LDA single points in our DFT code, with a search for lower electronic states (95 atoms): 109 s on 16 vCPUs (AMD EPYC).", "HSE06 single points in our DFT code, with a search for lower electronic states (95 atoms): 81 s on one H200.", "r²SCAN+rVV10 single points in our DFT code, with a search for lower electronic states, 2 runs (95 atoms): 225 to 298 s each on 8 vCPUs (AMD EPYC).", "r²SCAN+rVV10 single points in our DFT code, with a search for lower electronic states (95 atoms): 80 s on 16 vCPUs (AMD EPYC).", "HSE06 single points in our DFT code, with a search for lower electronic states (95 atoms): 90 s on one H100."]}